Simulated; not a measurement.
{"formula": "K3TmSc2O6", "space_group": "C2/m", "property": "effective masses", "method": {"name": "r²SCAN without spin–orbit coupling or phonons, as the bare bands' conductivity masses, averaged over each edge's carriers at 300 K", "program": "Our DFT code and BoltzTraP2 26.3.1", "known_error": "We have no test with 4f electrons in the core, and in our tests against HSE06 with spin–orbit coupling, r²SCAN's mean masses were 8% off for the electrons of 12 semiconductors and 13% off for the holes of nine, which were mostly too light."}, "notes": ["A carrier's mass is the harmonic mean over directions.", "The distance to the next band is the least at one k-point, among the states within 0.1 eV of the edge.", "Real 4f levels, which are left out, can lie within the gap, and then take the place of a band edge.", "Coordinates of k are in the reciprocal axes of the conventional cell.", "The remaining notes are on the crystal's structure and ground state.", "Tm is calculated as trivalent, with its 4f electrons held in the core, so their moment and levels are left out. Its PAW file is pslibrary's, regenerated with an added f projector that was set by agreement with VASP.", "Tm's empty 4f level may really lie below the conduction band, and narrow the gap.", "The gap in r²SCAN is usually too narrow, unless a real 4f level lies inside it."], "structure": {"cell": {"a": 5.667, "b": 9.815, "c": 6.414, "beta": 107.12}, "sites": [["K", "2a", 0, 0, 0], ["K", "4g", 0, 0.3324, 0], ["Tm", "2d", 0, 0.5, 0.5], ["Sc", "4h", 0, 0.1666, 0.5], ["O", "4i", 0.2162, 0, 0.6798], ["O", "8j", 0.2317, 0.3282, 0.6797]], "relaxed_in": "r²SCAN", "starting_structure": "a calculated one from the Alexandria database"}, "values": {"electron_mass_mₑ": 0.79, "electron_masses_by_direction_mₑ": {"along b": 0.76, "at 15° from the normal to the bc plane": 0.78, "at 15° from c": 0.85}, "electron_density_of_states_mass_mₑ": 1.6, "effective_density_of_conduction_states_at_300_K_per_cm3": 4.9e+19, "conduction_bottom_at": "zone-boundary point k = (0, 1, 0)", "distance_to_the_next_conduction_band_eV": 0.65, "hole_mass_mₑ": 1.8, "hole_masses_by_direction_mₑ": {"along a": 1.3, "along b": 1.3, "normal to the ab plane": 8.1}, "hole_density_of_states_mass_mₑ": 3.6, "effective_density_of_valence_states_at_300_K_per_cm3": 1.7e+20, "valence_top_at": "Γ", "distance_to_the_next_valence_band_eV": 0.0}, "ground_state": {"method": "r²SCAN", "program": "our DFT code", "energy_above_hull_meV_per_atom": 7, "magnetic_order_without_4f_moments": "none"}, "notes_on_the_results": {"notes": ["Two bands meet at the valence top, to within 5 meV."]}, "run_times": {"this_property": ["Our DFT code, r²SCAN single point with band energies, 5 runs (12 atoms, 4×4×4 k-mesh): from 6 s (bands at 266 k-points) to 15 s (bands at 320 k-points) on 16 vCPUs, summing to 58 s.", "BoltzTraP2, band interpolation and Boltzmann transport (12 atoms, 7 bands, 633 irreducible k-points): 9 s on 4 vCPUs (AMD EPYC).", "Together these used 16 vCPU-minutes."]}}